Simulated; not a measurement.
{"formula": "CaScPd6", "space_group": "P4/mmm", "property": "plasma frequency and Fermi velocity", "method": {"name": "r²SCAN", "program": "The DFT code and BoltzTraP2 26.3.1", "known_error": "In our tests on 28 metals, its plasma frequencies missed the measured ones by 13% in the median and were mostly too high, most of all in the magnets Fe and FeSn, at 1.7 and 2.6 times the measured."}, "notes": ["BoltzTraP2 interpolated the bands from 2465 irreducible k-points. The sums over the Fermi surface are at 300 K, without spin–orbit coupling. The plasma frequency is Drude's, unscreened. All electrons are taken to have one mean free path λ, which isn't calculated. Correlations that make electrons heavier are left out."], "structure": {"cell": {"a": 4.042, "c": 8.037}, "sites": [["Ca", "1a", 0, 0, 0], ["Sc", "1b", 0, 0, 0.5], ["Pd", "1c", 0.5, 0.5, 0], ["Pd", "1d", 0.5, 0.5, 0.5], ["Pd", "4i", 0, 0.5, 0.2622]], "relaxed_in": "r²SCAN", "starting_structure": "a calculated one, made by putting other elements into a structure from the Materials Project or the Crystallography Open Database and relaxing it with the learned potential PET-OMat"}, "values": {"plasma_frequency_eV": 4.2, "rms_fermi_velocity_1e5_m_per_s": 3.76, "resistivity_times_mean_free_path_1e-16_ohm_m2": 13.0, "lowest_plasma_frequency_eV": 4.16, "highest_plasma_frequency_eV": 4.22, "resistivity_times_mean_free_path_along_best_axis_1e-16_ohm_m2": 12.9, "resistivity_times_mean_free_path_along_worst_axis_1e-16_ohm_m2": 13.1}, "ground_state": {"method": "r²SCAN", "program": "dft", "energy_above_hull_meV_per_atom": 25, "magnetic_order": "none"}, "notes_on_the_results": {"notes": ["The plasma frequency is 4.22 eV in the ab plane and 4.16 along c, with a root mean square of 4.20. On their own k-mesh, these sums have 0.78 states per eV and atom at the Fermi level.", "The resistivity times λ is 13.1 × 10⁻¹⁶ Ω m² in the ab plane and 12.9 along c, with a harmonic mean of 13.0."]}, "run_times": {"this_property": ["r²SCAN single point with band energies, 2 runs (8 atoms, 384 k-points): 15 s (bands at 65 k-points) and 18 s (bands at 160 k-points) on 4 vCPUs (AMD EPYC).", "r²SCAN single point with band energies, 9 runs (8 atoms, 384 k-points): from 8 s (bands at 320 k-points) to 18 s (bands at 936 k-points) on 16 vCPUs (AMD EPYC), summing to 2.0 min.", "BoltzTraP2, band interpolation and Boltzmann transport, 5 runs (8 atoms, 6 bands): from 7 s (65 irreducible k-points) to 53 s (2,465 irreducible k-points) on 4 vCPUs (AMD EPYC), summing to 90 s.", "Together these used 40 vCPU-minutes."]}}